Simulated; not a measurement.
{"formula": "Li4MnRhO6", "space_group": "C2", "property": "band gap", "method": {"name": "HSE06, without phonons or spin–orbit coupling", "program": "dft", "known_error": "In our tests on 44 magnetic insulators of 3d metals, HSE06 missed the measured gap, mostly an edge of absorption, by 0.7 eV on average, and was usually too wide."}, "notes": ["Whether the gap is direct is judged in the zone of the magnetic cell, which is twice as large as the crystal's primitive cell and folds its bands.", "An atomic sphere holds only a third to three quarters of a 4d or 5d ion's spin.", "The remaining notes are on the crystal's structure and ground state.", "r²SCAN+U can choose the wrong magnetic order, or give one to a crystal that really has none."], "caution": "Some of these results are doubtful; see the notes after them.", "structure": {"cell": {"a": 5.046, "b": 8.628, "c": 5.046, "beta": 110.08}, "sites": [["Li", "2a", 0, 0, 0], ["Li", "2a", 0, 0.3204, 0], ["Li", "2a", 0, 0.6662, 0], ["Li", "2b", 0, 0.1677, 0.5], ["Mn", "2b", 0, 0.4957, 0.5], ["Rh", "2b", 0, 0.8335, 0.5], ["O", "4c", 0.2264, 0.6579, 0.7297], ["O", "4c", 0.2375, 0.4885, 0.2738], ["O", "4c", 0.2403, 0.343, 0.7326]], "relaxed_in": "r²SCAN+U (U = 1.7 eV on Mn)", "starting_structure": "a calculated one from the Open Quantum Materials Database"}, "values": {"band_gap_eV": 1.7, "gap_type": "direct", "least_direct_gap_eV": 1.7, "sizes_of_the_largest_moments_within_atomic_spheres_μB": {"Mn": 2.65, "Rh": 0.57, "O": 0.11}}, "ground_state": {"method": "r²SCAN+U", "program": "dft", "energy_above_hull_meV_per_atom": 12, "band_gap_eV": 0.25, "magnetic_order": "antiferromagnetic"}, "notes_on_the_results": {"notes": ["HSE06 can hold up moments and open a false gap in a compound of a 4d or 5d metal that is really a metal, as many ruthenates and molybdates are.", "The remaining notes are on the crystal's structure and ground state.", "The ground state leaves out spin–orbit coupling, which is strong on Rh, and can change or remove the moments, and with them the order and any gap."]}, "run_times": {"this_property": ["HSE06 single point with band energies, 2 runs (24 atoms, 36 k-points, spin-polarised): 48 s (bands at 6 k-points) and 79 s (bands at 5 k-points) on 16 vCPUs."]}}